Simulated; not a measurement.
{"series": "The resistance that guests add to the (10-11)[1-210] symmetric tilt boundary of Ru (hcp)", "what_changes": "the guest", "about": "These values are gathered from the members' own records, and the series may have further members that aren't given here. A pair of members is compared in the methods that have both. The methods disagree on it if two put it in opposite orders, each by more than any stated margin, and it's otherwise too close to tell if one is within that margin. Signs are counted likewise. A percentage is null where the mean size is within the margin. Agreement between methods doesn't show that they're right.", "quantities": [{"quantity": "the added specific resistance at 1.52 guests per nm², in fΩ m²", "methods_and_checks": [{"for": ["Ag", "Al", "B", "C", "Cl", "Cu", "F", "H", "Mg", "Mo", "N", "Ni", "O", "P", "S", "Sc", "Si", "Sn", "Ta", "Ti", "W", "Zn"], "about": "Landauer transmission from plane-wave DFT, in r²SCAN, PBEsol and LAK (the meta-GGA of Lebeda, Aschebrock and Kümmel), across one flat, ordered boundary that r²SCAN relaxed from potentials' proposals. The resistance leaves out the perfect crystals' ballistic one. We found no usable measurement of what a known amount of an impurity adds to a boundary's resistance. On elemental metals' clean boundaries this method missed its lab check, as in earlier studies, since real polycrystals resisted up to several times as much. The guests are an ordered array, relaxed from the lowest site that a dilute search found."}, {"for": ["Co", "Mn"], "about": "The resistance leaves out the perfect crystals' ballistic one. We found no usable measurement of what a known amount of an impurity adds to a boundary's resistance. On elemental metals' clean boundaries this method missed its lab check, as in earlier studies, since real polycrystals resisted up to several times as much. The guests are an ordered array, relaxed from the lowest site that a dilute search found."}], "members": [{"member": "Ag", "note": "The clean boundary has 0.284 fΩ m² in r²SCAN. In r²SCAN and PBEsol and LAK this cell or the clean one lacks the second, refined self-consistent run, so their difference is less sure.", "r²SCAN": 0.138, "PBEsol": 0.138, "LAK": 0.139}, {"member": "Al", "note": "The clean boundary has 0.284 fΩ m² in r²SCAN. In r²SCAN and PBEsol and LAK this cell or the clean one lacks the second, refined self-consistent run, so their difference is less sure.", "r²SCAN": 0.183, "PBEsol": 0.184, "LAK": 0.183}, {"member": "B", "note": "The clean boundary has 0.284 fΩ m² in r²SCAN. In r²SCAN and PBEsol and LAK this cell or the clean one lacks the second, refined self-consistent run, so their difference is less sure.", "r²SCAN": 0.103, "PBEsol": 0.103, "LAK": 0.105}, {"member": "C", "note": "The clean boundary has 0.284 fΩ m² in r²SCAN. In r²SCAN and PBEsol and LAK this cell or the clean one lacks the second, refined self-consistent run, so their difference is less sure.", "r²SCAN": 0.122, "PBEsol": 0.122, "LAK": 0.123}, {"member": "Cl", "note": "The clean boundary has 0.284 fΩ m² in r²SCAN. In r²SCAN and PBEsol and LAK this cell or the clean one lacks the second, refined self-consistent run, so their difference is less sure.", "r²SCAN": 0.172, "PBEsol": 0.17, "LAK": 0.175}, {"member": "Co", "r²SCAN": 0.044, "PBEsol": 0.02, "LDA": 0.02}, {"member": "Cu", "note": "The clean boundary has 0.284 fΩ m² in r²SCAN. In r²SCAN and PBEsol and LAK this cell or the clean one lacks the second, refined self-consistent run, so their difference is less sure.", "r²SCAN": 0.137, "PBEsol": 0.137, "LAK": 0.137}, {"member": "F", "note": "The clean boundary has 0.284 fΩ m² in r²SCAN. In r²SCAN and LAK this cell or the clean one lacks the second, refined self-consistent run, so their difference is less sure.", "r²SCAN": 0.241, "PBEsol": 0.243, "LAK": 0.244}, {"member": "H", "note": "The clean boundary has 0.284 fΩ m² in r²SCAN. In LAK this cell or the clean one lacks the second, refined self-consistent run, so their difference is less sure.", "r²SCAN": 0.013, "PBEsol": 0.012, "LAK": 0.013}, {"member": "Mg", "note": "The clean boundary has 0.284 fΩ m² in r²SCAN. In r²SCAN and PBEsol and LAK this cell or the clean one lacks the second, refined self-consistent run, so their difference is less sure.", "r²SCAN": 0.202, "PBEsol": 0.204, "LAK": 0.202}, {"member": "Mn", "r²SCAN": 0.085, "PBEsol": 0.024, "LDA": 0.002}, {"member": "Mo", "note": "The clean boundary has 0.284 fΩ m² in r²SCAN. In r²SCAN and PBEsol and LAK this cell or the clean one lacks the second, refined self-consistent run, so their difference is less sure.", "r²SCAN": 0.033, "PBEsol": 0.031, "LAK": 0.034}, {"member": "N", "note": "The clean boundary has 0.284 fΩ m² in r²SCAN. In LAK this cell or the clean one lacks the second, refined self-consistent run, so their difference is less sure.", "r²SCAN": 0.134, "PBEsol": 0.134, "LAK": 0.135}, {"member": "Ni", "note": "The clean boundary has 0.284 fΩ m² in r²SCAN. In r²SCAN and PBEsol and LAK this cell or the clean one lacks the second, refined self-consistent run, so their difference is less sure.", "r²SCAN": 0.066, "PBEsol": 0.067, "LAK": 0.065}, {"member": "O", "note": "The clean boundary has 0.284 fΩ m² in r²SCAN. In r²SCAN and PBEsol and LAK this cell or the clean one lacks the second, refined self-consistent run, so their difference is less sure.", "r²SCAN": 0.146, "PBEsol": 0.148, "LAK": 0.146}, {"member": "P", "note": "The clean boundary has 0.284 fΩ m² in r²SCAN. In r²SCAN and PBEsol and LAK this cell or the clean one lacks the second, refined self-consistent run, so their difference is less sure.", "r²SCAN": 0.177, "PBEsol": 0.178, "LAK": 0.177}, {"member": "S", "note": "The clean boundary has 0.284 fΩ m² in r²SCAN. In r²SCAN and PBEsol and LAK this cell or the clean one lacks the second, refined self-consistent run, so their difference is less sure.", "r²SCAN": 0.193, "PBEsol": 0.194, "LAK": 0.195}, {"member": "Sc", "note": "The clean boundary has 0.284 fΩ m² in r²SCAN. In r²SCAN and PBEsol and LAK this cell or the clean one lacks the second, refined self-consistent run, so their difference is less sure.", "r²SCAN": 0.153, "PBEsol": 0.153, "LAK": 0.153}, {"member": "Si", "note": "The clean boundary has 0.284 fΩ m² in r²SCAN. In r²SCAN and PBEsol and LAK this cell or the clean one lacks the second, refined self-consistent run, so their difference is less sure.", "r²SCAN": 0.172, "PBEsol": 0.174, "LAK": 0.172}, {"member": "Sn", "note": "The clean boundary has 0.284 fΩ m² in r²SCAN. In r²SCAN and PBEsol and LAK this cell or the clean one lacks the second, refined self-consistent run, so their difference is less sure.", "r²SCAN": 0.216, "PBEsol": 0.219, "LAK": 0.217}, {"member": "Ta", "note": "The clean boundary has 0.284 fΩ m² in r²SCAN. In r²SCAN and PBEsol and LAK this cell or the clean one lacks the second, refined self-consistent run, so their difference is less sure.", "r²SCAN": 0.074, "PBEsol": 0.072, "LAK": 0.077}, {"member": "Ti", "note": "The clean boundary has 0.284 fΩ m² in r²SCAN. In r²SCAN and PBEsol and LAK this cell or the clean one lacks the second, refined self-consistent run, so their difference is less sure.", "r²SCAN": 0.1, "PBEsol": 0.1, "LAK": 0.101}, {"member": "W", "note": "The clean boundary has 0.284 fΩ m² in r²SCAN. In r²SCAN and PBEsol and LAK this cell or the clean one lacks the second, refined self-consistent run, so their difference is less sure.", "r²SCAN": 0.042, "PBEsol": 0.04, "LAK": 0.046}, {"member": "Zn", "note": "The clean boundary has 0.284 fΩ m² in r²SCAN. In r²SCAN and PBEsol and LAK this cell or the clean one lacks the second, refined self-consistent run, so their difference is less sure.", "r²SCAN": 0.178, "PBEsol": 0.179, "LAK": 0.178}], "agreement": {"margin": 0.0085, "PBEsol against r²SCAN": {"on_each_member's_sign": {"agree": 24, "disagree": 0}, "on_each_pair's_order": {"agree": 253, "disagree": 4, "too_close_to_tell": 19}, "mean_difference": -0.00325, "mean_absolute_difference_as_percent_of_the_mean_size": 3.5, "mean_absolute_difference_in_changes_between_members_as_percent_of_their_mean_size": 11.5}, "LAK against r²SCAN": {"on_each_member's_sign": {"agree": 22, "disagree": 0}, "on_each_pair's_order": {"agree": 214, "disagree": 0, "too_close_to_tell": 17}, "mean_difference": 0.001, "mean_absolute_difference_as_percent_of_the_mean_size": 0.8, "mean_absolute_difference_in_changes_between_members_as_percent_of_their_mean_size": 2.0}, "LDA against r²SCAN": {"on_each_member's_sign": {"agree": 1, "disagree": 0, "too_close_to_tell": 1}, "on_each_pair's_order": {"agree": 0, "disagree": 1}, "mean_difference": -0.0535, "mean_absolute_difference_as_percent_of_the_mean_size": 82.9, "mean_absolute_difference_in_changes_between_members_as_percent_of_their_mean_size": 143.9}}}, {"quantity": "the added specific resistance at 2.53 guests per nm², in fΩ m²", "methods_and_checks": [{"for": ["Ag", "Al", "B", "C", "Cl", "Cu", "F", "H", "Mg", "Mo", "N", "Ni", "O", "P", "S", "Sc", "Si", "Sn", "Ta", "Ti", "W", "Zn"], "about": "Landauer transmission from plane-wave DFT, in r²SCAN, PBEsol and LAK (the meta-GGA of Lebeda, Aschebrock and Kümmel), across one flat, ordered boundary that r²SCAN relaxed from potentials' proposals. The resistance leaves out the perfect crystals' ballistic one. We found no usable measurement of what a known amount of an impurity adds to a boundary's resistance. On elemental metals' clean boundaries this method missed its lab check, as in earlier studies, since real polycrystals resisted up to several times as much. The guests are an ordered array, relaxed from the lowest site that a dilute search found."}, {"for": ["Co", "Mn"], "about": "The resistance leaves out the perfect crystals' ballistic one. We found no usable measurement of what a known amount of an impurity adds to a boundary's resistance. On elemental metals' clean boundaries this method missed its lab check, as in earlier studies, since real polycrystals resisted up to several times as much. The guests are an ordered array, relaxed from the lowest site that a dilute search found."}], "members": [{"member": "Ag", "note": "The clean boundary has 0.284 fΩ m² in r²SCAN. In r²SCAN and PBEsol and LAK this cell or the clean one lacks the second, refined self-consistent run, so their difference is less sure.", "r²SCAN": 0.183, "PBEsol": 0.182, "LAK": 0.186}, {"member": "Al", "note": "The clean boundary has 0.284 fΩ m² in r²SCAN. In r²SCAN and PBEsol and LAK this cell or the clean one lacks the second, refined self-consistent run, so their difference is less sure.", "r²SCAN": 0.281, "PBEsol": 0.285, "LAK": 0.28}, {"member": "B", "note": "The clean boundary has 0.284 fΩ m² in r²SCAN. In r²SCAN and PBEsol and LAK this cell or the clean one lacks the second, refined self-consistent run, so their difference is less sure.", "r²SCAN": 0.171, "PBEsol": 0.172, "LAK": 0.172}, {"member": "C", "note": "The clean boundary has 0.284 fΩ m² in r²SCAN. In r²SCAN and PBEsol and LAK this cell or the clean one lacks the second, refined self-consistent run, so their difference is less sure.", "r²SCAN": 0.176, "PBEsol": 0.178, "LAK": 0.175}, {"member": "Cl", "note": "The clean boundary has 0.284 fΩ m² in r²SCAN. In r²SCAN and PBEsol and LAK this cell or the clean one lacks the second, refined self-consistent run, so their difference is less sure.", "r²SCAN": 0.279, "PBEsol": 0.279, "LAK": 0.281}, {"member": "Co", "r²SCAN": 0.058, "PBEsol": 0.035, "LDA": 0.035}, {"member": "Cu", "note": "The clean boundary has 0.284 fΩ m² in r²SCAN. In r²SCAN and PBEsol and LAK this cell or the clean one lacks the second, refined self-consistent run, so their difference is less sure.", "r²SCAN": 0.193, "PBEsol": 0.195, "LAK": 0.193}, {"member": "F", "note": "The clean boundary has 0.284 fΩ m² in r²SCAN.", "r²SCAN": 0.362, "PBEsol": 0.364, "LAK": 0.366}, {"member": "H", "note": "The clean boundary has 0.284 fΩ m² in r²SCAN.", "r²SCAN": 0.019, "PBEsol": 0.018, "LAK": 0.019}, {"member": "Mg", "note": "The clean boundary has 0.284 fΩ m² in r²SCAN. In r²SCAN and PBEsol and LAK this cell or the clean one lacks the second, refined self-consistent run, so their difference is less sure.", "r²SCAN": 0.301, "PBEsol": 0.306, "LAK": 0.302}, {"member": "Mn", "r²SCAN": 0.154, "PBEsol": 0.049, "LDA": 0.008}, {"member": "Mo", "note": "The clean boundary has 0.284 fΩ m² in r²SCAN. In r²SCAN and PBEsol and LAK this cell or the clean one lacks the second, refined self-consistent run, so their difference is less sure.", "r²SCAN": 0.059, "PBEsol": 0.055, "LAK": 0.063}, {"member": "N", "note": "The clean boundary has 0.284 fΩ m² in r²SCAN.", "r²SCAN": 0.179, "PBEsol": 0.179, "LAK": 0.181}, {"member": "Ni", "note": "The clean boundary has 0.284 fΩ m² in r²SCAN. In r²SCAN and PBEsol and LAK this cell or the clean one lacks the second, refined self-consistent run, so their difference is less sure.", "r²SCAN": 0.097, "PBEsol": 0.098, "LAK": 0.095}, {"member": "O", "note": "The clean boundary has 0.284 fΩ m² in r²SCAN. In r²SCAN and PBEsol and LAK this cell or the clean one lacks the second, refined self-consistent run, so their difference is less sure.", "r²SCAN": 0.229, "PBEsol": 0.234, "LAK": 0.226}, {"member": "P", "note": "The clean boundary has 0.284 fΩ m² in r²SCAN. In r²SCAN and PBEsol and LAK this cell or the clean one lacks the second, refined self-consistent run, so their difference is less sure.", "r²SCAN": 0.253, "PBEsol": 0.257, "LAK": 0.251}, {"member": "S", "note": "The clean boundary has 0.284 fΩ m² in r²SCAN. In r²SCAN and PBEsol and LAK this cell or the clean one lacks the second, refined self-consistent run, so their difference is less sure.", "r²SCAN": 0.31, "PBEsol": 0.313, "LAK": 0.31}, {"member": "Sc", "note": "The clean boundary has 0.284 fΩ m² in r²SCAN. In r²SCAN and PBEsol and LAK this cell or the clean one lacks the second, refined self-consistent run, so their difference is less sure.", "r²SCAN": 0.212, "PBEsol": 0.212, "LAK": 0.213}, {"member": "Si", "note": "The clean boundary has 0.284 fΩ m² in r²SCAN. In r²SCAN and PBEsol and LAK this cell or the clean one lacks the second, refined self-consistent run, so their difference is less sure.", "r²SCAN": 0.254, "PBEsol": 0.258, "LAK": 0.254}, {"member": "Sn", "note": "The clean boundary has 0.284 fΩ m² in r²SCAN. In r²SCAN and PBEsol and LAK this cell or the clean one lacks the second, refined self-consistent run, so their difference is less sure.", "r²SCAN": 0.32, "PBEsol": 0.324, "LAK": 0.32}, {"member": "Ta", "note": "The clean boundary has 0.284 fΩ m² in r²SCAN. In r²SCAN and PBEsol and LAK this cell or the clean one lacks the second, refined self-consistent run, so their difference is less sure.", "r²SCAN": 0.122, "PBEsol": 0.117, "LAK": 0.13}, {"member": "Ti", "note": "The clean boundary has 0.284 fΩ m² in r²SCAN. In r²SCAN and PBEsol and LAK this cell or the clean one lacks the second, refined self-consistent run, so their difference is less sure.", "r²SCAN": 0.15, "PBEsol": 0.147, "LAK": 0.155}, {"member": "W", "note": "The clean boundary has 0.284 fΩ m² in r²SCAN. In r²SCAN and PBEsol and LAK this cell or the clean one lacks the second, refined self-consistent run, so their difference is less sure.", "r²SCAN": 0.076, "PBEsol": 0.072, "LAK": 0.083}, {"member": "Zn", "note": "The clean boundary has 0.284 fΩ m² in r²SCAN. In r²SCAN and PBEsol and LAK this cell or the clean one lacks the second, refined self-consistent run, so their difference is less sure.", "r²SCAN": 0.262, "PBEsol": 0.265, "LAK": 0.262}], "agreement": {"margin": 0.0085, "PBEsol against r²SCAN": {"on_each_member's_sign": {"agree": 24, "disagree": 0}, "on_each_pair's_order": {"agree": 260, "disagree": 3, "too_close_to_tell": 13}, "mean_difference": -0.00442, "mean_absolute_difference_as_percent_of_the_mean_size": 4.0, "mean_absolute_difference_in_changes_between_members_as_percent_of_their_mean_size": 12.5}, "LAK against r²SCAN": {"on_each_member's_sign": {"agree": 22, "disagree": 0}, "on_each_pair's_order": {"agree": 221, "disagree": 0, "too_close_to_tell": 10}, "mean_difference": 0.00132, "mean_absolute_difference_as_percent_of_the_mean_size": 1.0, "mean_absolute_difference_in_changes_between_members_as_percent_of_their_mean_size": 3.0}, "LDA against r²SCAN": {"on_each_member's_sign": {"agree": 1, "disagree": 0, "too_close_to_tell": 1}, "on_each_pair's_order": {"agree": 0, "disagree": 1}, "mean_difference": -0.0845, "mean_absolute_difference_as_percent_of_the_mean_size": 79.7, "mean_absolute_difference_in_changes_between_members_as_percent_of_their_mean_size": 128.1}}}, {"quantity": "the added specific resistance at 7.6 guests per nm², in fΩ m²", "methods_and_checks": [{"for": ["Ag", "Al", "B", "C", "Cl", "Cu", "F", "H", "Mg", "Mo", "N", "Ni", "O", "P", "S", "Sc", "Si", "Sn", "Ta", "Ti", "W", "Zn"], "about": "Landauer transmission from plane-wave DFT, in r²SCAN, PBEsol and LAK (the meta-GGA of Lebeda, Aschebrock and Kümmel), across one flat, ordered boundary that r²SCAN relaxed from potentials' proposals. The resistance leaves out the perfect crystals' ballistic one. We found no usable measurement of what a known amount of an impurity adds to a boundary's resistance. On elemental metals' clean boundaries this method missed its lab check, as in earlier studies, since real polycrystals resisted up to several times as much. The guests are an ordered array, relaxed from the lowest site that a dilute search found."}, {"for": ["Co", "Mn"], "about": "The resistance leaves out the perfect crystals' ballistic one. We found no usable measurement of what a known amount of an impurity adds to a boundary's resistance. On elemental metals' clean boundaries this method missed its lab check, as in earlier studies, since real polycrystals resisted up to several times as much. The guests are an ordered array, relaxed from the lowest site that a dilute search found."}], "members": [{"member": "Ag", "note": "The clean boundary has 0.284 fΩ m² in r²SCAN. In r²SCAN and PBEsol and LAK this cell or the clean one lacks the second, refined self-consistent run, so their difference is less sure.", "r²SCAN": 0.383, "PBEsol": 0.383, "LAK": 0.386}, {"member": "Al", "note": "The clean boundary has 0.284 fΩ m² in r²SCAN. In r²SCAN and PBEsol and LAK this cell or the clean one lacks the second, refined self-consistent run, so their difference is less sure.", "r²SCAN": 0.267, "PBEsol": 0.26, "LAK": 0.277}, {"member": "B", "note": "The clean boundary has 0.284 fΩ m² in r²SCAN. From its start at the searched site the grains slid by 0.7 Å, and neighbours' distances changed by up to 0.9 Å. So the boundary has changed its form, and the added resistance includes that. In r²SCAN and PBEsol and LAK this cell or the clean one lacks the second, refined self-consistent run, so their difference is less sure.", "r²SCAN": 0.254, "PBEsol": 0.25, "LAK": 0.259}, {"member": "C", "note": "The clean boundary has 0.284 fΩ m² in r²SCAN. From its start at the searched site the grains slid by 0.4 Å, and neighbours' distances changed by up to 0.5 Å. So the boundary has changed its form, and the added resistance includes that. In r²SCAN and PBEsol and LAK this cell or the clean one lacks the second, refined self-consistent run, so their difference is less sure.", "r²SCAN": 0.388, "PBEsol": 0.397, "LAK": 0.383}, {"member": "Cl", "note": "The clean boundary has 0.284 fΩ m² in r²SCAN. From its start at the searched site the grains slid by 0.0 Å, and neighbours' distances changed by up to 1.2 Å. So the boundary has changed its form, and the added resistance includes that. In r²SCAN and PBEsol and LAK this cell or the clean one lacks the second, refined self-consistent run, so their difference is less sure.", "r²SCAN": 0.45, "PBEsol": 0.442, "LAK": 0.457}, {"member": "Co", "r²SCAN": 0.081, "PBEsol": 0.026, "LDA": 0.026}, {"member": "Cu", "note": "The clean boundary has 0.284 fΩ m² in r²SCAN. In r²SCAN and PBEsol and LAK this cell or the clean one lacks the second, refined self-consistent run, so their difference is less sure.", "r²SCAN": 0.125, "PBEsol": 0.127, "LAK": 0.122}, {"member": "F", "note": "The clean boundary has 0.284 fΩ m² in r²SCAN. From its start at the searched site the grains slid by 1.0 Å, and neighbours' distances changed by up to 1.3 Å. So the boundary has changed its form, and the added resistance includes that.", "r²SCAN": 0.461, "PBEsol": 0.457, "LAK": 0.461}, {"member": "H", "note": "The clean boundary has 0.284 fΩ m² in r²SCAN.", "r²SCAN": 0.077, "PBEsol": 0.076, "LAK": 0.078}, {"member": "Mg", "note": "The clean boundary has 0.284 fΩ m² in r²SCAN. In r²SCAN and PBEsol and LAK this cell or the clean one lacks the second, refined self-consistent run, so their difference is less sure.", "r²SCAN": 0.768, "PBEsol": 0.755, "LAK": 0.797}, {"member": "Mn", "r²SCAN": 0.203, "PBEsol": 0.069, "LDA": 0.033}, {"member": "Mo", "note": "The clean boundary has 0.284 fΩ m² in r²SCAN. In r²SCAN and PBEsol and LAK this cell or the clean one lacks the second, refined self-consistent run, so their difference is less sure.", "r²SCAN": 0.159, "PBEsol": 0.157, "LAK": 0.163}, {"member": "N", "note": "The clean boundary has 0.284 fΩ m² in r²SCAN.", "r²SCAN": 0.521, "PBEsol": 0.519, "LAK": 0.529}, {"member": "Ni", "note": "The clean boundary has 0.284 fΩ m² in r²SCAN. In r²SCAN and PBEsol and LAK this cell or the clean one lacks the second, refined self-consistent run, so their difference is less sure.", "r²SCAN": 0.081, "PBEsol": 0.084, "LAK": 0.076}, {"member": "O", "note": "The clean boundary has 0.284 fΩ m² in r²SCAN. In r²SCAN and PBEsol and LAK this cell or the clean one lacks the second, refined self-consistent run, so their difference is less sure.", "r²SCAN": 0.29, "PBEsol": 0.282, "LAK": 0.302}, {"member": "P", "note": "The clean boundary has 0.284 fΩ m² in r²SCAN. In r²SCAN and PBEsol and LAK this cell or the clean one lacks the second, refined self-consistent run, so their difference is less sure.", "r²SCAN": 0.37, "PBEsol": 0.372, "LAK": 0.369}, {"member": "S", "note": "The clean boundary has 0.284 fΩ m² in r²SCAN. From its start at the searched site the grains slid by 0.0 Å, and neighbours' distances changed by up to 0.9 Å. So the boundary has changed its form, and the added resistance includes that. In r²SCAN and PBEsol and LAK this cell or the clean one lacks the second, refined self-consistent run, so their difference is less sure.", "r²SCAN": 0.512, "PBEsol": 0.526, "LAK": 0.503}, {"member": "Sc", "note": "The clean boundary has 0.284 fΩ m² in r²SCAN. In r²SCAN and PBEsol and LAK this cell or the clean one lacks the second, refined self-consistent run, so their difference is less sure.", "r²SCAN": 0.678, "PBEsol": 0.679, "LAK": 0.682}, {"member": "Si", "note": "The clean boundary has 0.284 fΩ m² in r²SCAN. In r²SCAN and PBEsol and LAK this cell or the clean one lacks the second, refined self-consistent run, so their difference is less sure.", "r²SCAN": 0.302, "PBEsol": 0.3, "LAK": 0.307}, {"member": "Sn", "note": "The clean boundary has 0.284 fΩ m² in r²SCAN. In r²SCAN and PBEsol and LAK this cell or the clean one lacks the second, refined self-consistent run, so their difference is less sure.", "r²SCAN": 0.983, "PBEsol": 0.975, "LAK": 0.994}, {"member": "Ta", "note": "The clean boundary has 0.284 fΩ m² in r²SCAN. In r²SCAN and PBEsol and LAK this cell or the clean one lacks the second, refined self-consistent run, so their difference is less sure.", "r²SCAN": 0.428, "PBEsol": 0.422, "LAK": 0.442}, {"member": "Ti", "note": "The clean boundary has 0.284 fΩ m² in r²SCAN. In r²SCAN and PBEsol and LAK this cell or the clean one lacks the second, refined self-consistent run, so their difference is less sure.", "r²SCAN": 0.463, "PBEsol": 0.459, "LAK": 0.469}, {"member": "W", "note": "The clean boundary has 0.284 fΩ m² in r²SCAN. In r²SCAN and PBEsol and LAK this cell or the clean one lacks the second, refined self-consistent run, so their difference is less sure.", "r²SCAN": 0.21, "PBEsol": 0.204, "LAK": 0.226}, {"member": "Zn", "note": "The clean boundary has 0.284 fΩ m² in r²SCAN. In r²SCAN and PBEsol and LAK this cell or the clean one lacks the second, refined self-consistent run, so their difference is less sure.", "r²SCAN": 0.196, "PBEsol": 0.197, "LAK": 0.197}], "agreement": {"margin": 0.0085, "PBEsol against r²SCAN": {"on_each_member's_sign": {"agree": 24, "disagree": 0}, "on_each_pair's_order": {"agree": 263, "disagree": 3, "too_close_to_tell": 10}, "mean_difference": -0.00967, "mean_absolute_difference_as_percent_of_the_mean_size": 3.4, "mean_absolute_difference_in_changes_between_members_as_percent_of_their_mean_size": 8.2}, "LAK against r²SCAN": {"on_each_member's_sign": {"agree": 22, "disagree": 0}, "on_each_pair's_order": {"agree": 226, "disagree": 0, "too_close_to_tell": 5}, "mean_difference": 0.00514, "mean_absolute_difference_as_percent_of_the_mean_size": 1.9, "mean_absolute_difference_in_changes_between_members_as_percent_of_their_mean_size": 3.7}, "LDA against r²SCAN": {"on_each_member's_sign": {"agree": 2, "disagree": 0}, "on_each_pair's_order": {"agree": 0, "disagree": 0, "too_close_to_tell": 1}, "mean_difference": -0.113, "mean_absolute_difference_as_percent_of_the_mean_size": 79.2, "mean_absolute_difference_in_changes_between_members_as_percent_of_their_mean_size": 94.3}}}]}